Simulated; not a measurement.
{"step": "Si(CH3)2(N(CH3)2)* → Si(CH3)(N(CH3)2)* + CH3*", "face": "W(110)", "about": "Part of a network of reactions for the thermal atomic layer deposition of W on itself. The slab was cut from the crystal at rev-vdW-DF2's lattice (a = 3.172 Å), and is 6.7 Å thick, with its lowest 50% of atoms held. In rev-vdW-DF2's tests of this slab with Cl, CO and an adatom, a finer k-mesh than the energies' moved an energy of adsorption by up to 0.04 eV (2.1%), a wider cell (where the site was the same) by 0.010 eV (0.5%), and more held layers by 0.02 eV (0.8%), where the percentages are of those energies' mean size.", "method": "Plane-wave PAW DFT in our DFT code. rev-vdW-DF2 made the structures and vibrations, from starts that learned potentials proposed, and r²SCAN+rVV10, optB88-vdW and RPBE are single points on those structures. optB88-vdW is close kin to rev-vdW-DF2, so their agreement shows little, and RPBE has no dispersion, so it binds large fragments too weakly. A star marks what is adsorbed. Each fragment is alone in its cell on a clean face, where a film that grows is crowded and rough. Energies are electronic, with no zero-point energy unless they say so. The slab is W64, with its lowest 32 atoms held, in a cell of 1.14 nm² by 25 Å, with a dipole correction. Its k-mesh is 3×3 for structures and 3×3 for energies, which are extrapolated from a Gaussian smearing of 0.2 eV. Each energy had a search for lower electronic states. rev-vdW-DF2's also tested for a magnet, and the other methods have spin only where it found one. Wavenumbers are with the slab held still, so by the reduced mass the stretch of a bond to one of its atoms is too low, by up to about half where that atom is much the lighter. Reactants and products are each at their lowest found, and apart, from runs that aren't among those timed here. Atoms count as bonded within 1.22 times the sum of their covalent radii plus 0.1 Å, and hollows of different stacking aren't told apart.", "search": "The learned potential PET-MAD began 18 scans and 40 guesses with the bonds half made, and refined the lowest, which it also tried at 24 other places. Another learned potential climbed from 32 copies of the lowest tops. DFT tried 2 of the lowest paths, and a lower one may exist. Moves between sites and conformers are taken to be faster than the step. One calculator jumped between all these structures, which is the likely cause of any warning on its trajectory's energy.", "known_errors": ["Against 15 barriers of small molecules on Ru, Rh, Ir and NiAl, derived from measurements (three are those of functionals that match molecular beams, one of them RPBE), the mean absolute error was 0.41 eV (46% of the mean size) in rev-vdW-DF2, 0.50 (55%) in r²SCAN+rVV10, 0.35 (39%) in optB88-vdW and 0.16 (18%) in RPBE. On average rev-vdW-DF2 put the 7 from the gas 0.56 eV (77%) too low, the 5 splittings on the surface 0.29 eV (31%) too low and the 3 recombinations 0.28 eV (22%) too high. In rev-vdW-DF2, 29 differences between them of over 0.2 eV (0.87 on average) were 58% off, and 86% had the right sign. So rev-vdW-DF2 missed our pass mark (0.2 eV and 25%, with differences under 50% off and 85% right in sign). RPBE met it. Trends between faces are barely tested. No measured case had a halogen, a precursor or a large ligand, or was on Mo or a silicide.", "A random 162 steps were searched again on PET-MAD alone, about three times as hard and from another seed. In rev-vdW-DF2 its top was over 0.1 eV lower (about 14% of a typical barrier) in 24, and that much higher in 11. Only 10 of the lower ones were converged saddles that lead to the products, and those were at most 0.5 eV lower.", "As a test of the program alone, VASP made r²SCAN+rVV10 single points on the same structures for 1099 steps of smaller fragments without spin. Its barriers differed from our DFT code's by a mean 0.004 eV (0.6% of their mean size), and by at most 0.03."], "outcome": "The top is a saddle that was converged on DFT's forces, with a negative curvature along its mode. DFT relaxations from its two sides gave the structures before and after it. Those could stop at 0.05 eV/Å, so either may be a shelf and no true minimum.", "top_above_the_reactants_eV": {"rev-vdW-DF2": 0.56, "r²SCAN+rVV10": 0.58, "optB88-vdW": 0.6, "RPBE": 0.61, "range": "0.05 eV, 9% of their mean size (0.04 eV without RPBE)"}, "reaction_energy_eV": {"rev-vdW-DF2": -0.57, "r²SCAN+rVV10": -0.68, "optB88-vdW": -0.45, "RPBE": -0.57, "range": "0.23 eV, 41% of their mean size (0.23 eV without RPBE)", "signs": "agree"}, "rates": {"about": "By transition-state theory, at kT/h over the highest in free energy of the top and the two sides, with no tunnelling, diffusion or count of equivalent paths. Where two fragments meet, a constant is per site, and is to be multiplied by both coverages. The adsorbate's atoms vibrate harmonically on a rigid slab, with imaginary modes and those under 50 cm⁻¹ raised to that, which understates the entropy of what is loosely bound.", "°C": [200, 300, 400], "forward": {"rev-vdW-DF2_zero_point_change_to_the_top_eV": -0.05, "rev-vdW-DF2_prefactor_over_the_top_at_300_°C_per_s": "7.8e+12", "log10_rate_constant_per_s": {"rev-vdW-DF2": [7.4, 8.4, 9.1], "r²SCAN+rVV10": [7.2, 8.3, 9.0], "optB88-vdW": [6.9, 8.0, 8.8], "RPBE": [6.9, 8.0, 8.7], "range": [0.5, 0.4, 0.4], "range_without_RPBE": [0.5, 0.4, 0.3]}}, "backward": {"rev-vdW-DF2_zero_point_change_to_the_top_eV": 0.04, "rev-vdW-DF2_prefactor_over_the_top_at_300_°C_per_s": "4.0e+12", "log10_rate_constant_per_s": {"rev-vdW-DF2": [0.1, 2.3, 3.9], "r²SCAN+rVV10": [-1.2, 1.2, 2.9], "optB88-vdW": [0.9, 3.0, 4.4], "RPBE": [-0.4, 1.8, 3.5], "range": [2.1, 1.8, 1.5], "range_without_RPBE": [2.1, 1.8, 1.5]}}}, "in_rev-vdW-DF2": {"apart": {"Si(CH3)2(N(CH3)2)*": "N to 1 W; Si to 3 W", "CH3*": "C to 3 W", "Si(CH3)(N(CH3)2)*": "Si to 4 W; N to 1 W"}, "along_the_path": {"before": {"eV_against_the_top_on_the_structures_mesh": -0.57, "parting_Si10–C11_Å": 1.9, "bonded": "N to 1 W; Si to 3 W"}, "top": {"eV_against_the_top_on_the_structures_mesh": 0.0, "parting_Si10–C11_Å": 2.36, "bonded": "N to 1 W; Si to 3 W; C to 1 W"}, "after": {"eV_against_the_top_on_the_structures_mesh": -0.82, "parting_Si10–C11_Å": 3.49, "bonded": "N to 1 W; Si to 3 W; C to 3 W; H to 1 W (×2)"}}, "at_the_top": {"bonds_to_the_slab_Å": {"N5–W(s)": [2.29], "Si10–W(s)": [2.54, 2.56, 2.76], "C11–W(s)": [2.41]}, "own_bonds_Å": {"C1–N5": 1.48, "N5–C6": 1.48, "N5–Si10": 1.85, "Si10–C11": 2.36, "Si10–C15": 1.89}, "bader_charge_e": -0.45, "bader_charges_e": {"C1": 0.3, "N5": -1.37, "C6": 0.29, "Si10": 1.38, "C11": -0.44, "C15": -0.69}, "work_function_eV": {"clean": 5.02, "with_it": 3.98}, "d_band_centre_of_the_bonded_atoms_when_clean_eV": 0.0, "largest_move_of_a_slab_atom_Å": 0.11, "wavenumbers_cm-1": "228i 68 96 103 141 156 187 188 202 206 260 279 296 309 347 360 392 467 554 580 653 666 747 762 892 999 1067 1089 1125 1190 1200 1219 1346 1370 1379 1391 1397 1403 1406 1422 1428 1437 2775 2874 2879 2906 2931 2944 2946 2962 2969 2981 3013 3029", "structure_Å": "C1 0.00 0.00 3.05; H2 0.97 0.53 3.00; H3 -0.76 0.62 2.56; H4 -0.28 -0.13 4.12; N5 0.13 -1.31 2.38; C6 1.18 -2.07 3.09; H7 0.96 -2.11 4.18; H8 2.16 -1.58 2.94; H9 1.25 -3.10 2.70; Si10 -1.39 -2.32 2.04; C11 -3.08 -0.71 2.40; H12 -2.42 -0.69 3.29; H13 -3.99 -1.24 2.70; H14 -3.34 0.37 2.31; C15 -1.80 -3.19 3.68; H16 -1.66 -2.53 4.55; H17 -2.84 -3.54 3.65; H18 -1.15 -4.07 3.79; W(s) 0.21 -1.21 0.10; W(s) -2.61 -1.23 0.09; W(s) -1.67 -3.85 0.02"}}, "run_times": ["a search for a fragment's poses with the learned potential PET-MAD (82 atoms): 815 s on 16 vCPUs (Intel Xeon).", "a search for a step's saddles with the learned potential PET-MAD (82 atoms): 1,131 s on 16 vCPUs (AMD EPYC).", "rev-vdW-DF2 search for a saddle and its ends in our DFT code, with the learned potential PET-MAD choosing the steps (82 atoms): 2,216 s on 16 vCPUs (Intel Xeon).", "rev-vdW-DF2 relaxation of a slab in our DFT code (64 atoms): 78 s on 16 vCPUs (Intel Xeon).", "rev-vdW-DF2 single point on a slab in our DFT code, with a search for lower electronic states, 3 runs (64 to 82 atoms): 122 to 571 s each on 16 vCPUs (AMD EPYC, Intel Xeon).", "r²SCAN+rVV10 single point on a slab in our DFT code, with a search for lower electronic states, 2 runs (64 to 82 atoms): 151 to 1,045 s each on 16 vCPUs (AMD EPYC, Intel Xeon).", "optB88-vdW single point on a slab in our DFT code, with a search for lower electronic states, 2 runs (64 to 82 atoms): 45 to 88 s each on 16 vCPUs (AMD EPYC).", "RPBE single point on a slab in our DFT code, with a search for lower electronic states, 2 runs (64 to 82 atoms): 29 to 60 s each on 16 vCPUs (AMD EPYC, Intel Xeon).", "searches for saddles and their ends with a learned potential, and not DFT (82 atoms): 14 s on one shared H100.", "rev-vdW-DF2 force constants of an adsorbate by finite differences in our DFT code, 3 runs (82 atoms): 1,139 to 2,145 s each on 16 vCPUs (AMD EPYC, Intel Xeon)."]}